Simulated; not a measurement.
{"subject": "A step of wet etching: the Si–H bond of Si(BH₃⁻)(SiH₃)(OH)–H, attacked in water by water, with 3 further water molecules", "context": "The cluster is a free molecule that stands for one site of silicon with boron, with no lattice to hold it. The etchant is met in rinses and every aqueous bath. Clusters and etchants are crossed systematically, so this needn't be a workable etch, and one step's rate isn't a film's etch rate.", "cluster_smiles": "[BH3-][Si:1](O)([SiH3])[H:2]", "etchant_smiles": "[OH2:3]", "numbered_atoms": "1 is the centre, 2 leaves it, and 3 or an atom like it attacks. Protons on N, O, S and halogens are free to move, so the names are of the starting forms.", "total_charge": -1, "method": {"search": "A learned potential (OrbMol-v2), with a correction for the solvent that we fitted to DFT, searched at random for the complexes, intermediates and saddles, with protons passing directly or by way of the other molecules. It kept only paths on which the named etchant breaks the named bond, though a water may bind the centre too, and which leave the cluster's other bonds whole. So an attack by another of the molecules, on another bond or on a capping group may be faster. Most of that search ran on a quicker network that we taught to copy the potential, which then refined the lowest. All structures are closed shells, so no path by way of radicals, or of the solid's own electrons and holes, was searched.", "structures_and_vibrations": "B3LYP-D4 in PySCF, in a C-PCM continuum of water with SMD's radii (but at least 2 Å for metals), then converged the lowest candidates, followed each saddle downhill to both its ends by relaxations in short steps, and gave the vibrations, by differences of its forces. Its basis is def2-SVP on H to F, and def2-TZVP on heavier atoms without the main groups' f functions, with diffuse functions on N, chalcogens and halogens. Every structure, vibration and energy here is from DFT or beyond. ", "energies": "Final energies are single points by PySCF, in the def2-TZVPD basis with density fitting, in SMD's continuum of water at 25 °C, with SMD18's radii for Br and I and at least 2 Å for each metal. Elements past Kr have def2's scalar-relativistic core potentials, and there is no other relativity, no spin–orbit coupling and no counterpoise correction. The second continuum is C-PCM, with 1.2 times the van der Waals radii (1.32 Å for H, and at least 2.4 Å for metals) and no surface tensions. The values in a vacuum are on the same structures. There most ions with two or more negative charges don't bind their last electrons, which only the basis holds in. CCSD(T) is a composite estimate of its basis limit in a vacuum, with ωB97M-V's solvation energy added: Hartree–Fock in quadruple zeta, MP2's correlation extrapolated from triple and quadruple zeta (both by PySCF), and Psi4's DLPNO-CCSD(T) less its local MP2 in triple zeta, with its normal cut-offs, but for a tight one on pairs and looser ones on triples. The bases are jun-cc-pV(n+d)Z for H, B to F and Al to Cl, cc-pwCVnZ for the d block, and aug-cc-pwCVnZ less its highest diffuse shell for the heavier p block, with core potentials from Cu on. The d block's outer cores and the heavier p block's d shells are correlated, and other cores are frozen. On 14 small reactions of ours, the local approximation was 0.014 eV (0.6% of their mean size) from canonical CCSD(T) on average, and at most 0.04 eV (3%), and bound every complex a little too weakly.", "charges_and_bond_orders": "Charges, Wiberg's bond orders (both in intrinsic atomic orbitals) and frontier levels are ωB97M-V's in SMD. Atoms are numbered by their lines in that point's own structure, and angles are in degrees.", "free_energies": "A free energy adds to each method's energy the zero-point and thermal terms of a rigid rotor and harmonic oscillator, with Grimme's free-rotor entropy for soft modes, at 1 mol/L. Each state is the lowest arrangement that was found for it, with no symmetry number or entropy of conformers, so values are for one bond. Changes of conformer and of hydrogen bonds, the moves of protons away from an intermediate's centre or within the reactants' and products' complexes, and a metal's uptake of water are all taken to be fast.", "barriers_and_rates": "The barrier is the largest rise in free energy along the path, from the separate reactants, their complex, or any intermediate that is reached before that rise's top. B3LYP-D4, with estimated thermal terms, judges which minima off the path are so reached. But where such a minimum seemed deep enough to raise the barrier, and its way in lay within about 30 kJ/mol of that top, ωB97M-V at 25 °C settles it for all methods. Every method's barrier is along the path that is lowest by ωB97M-V, which needn't be its own lowest. Rates are Eyring's, with no tunnelling or recrossing. The continuum is that of pure water at 25 °C at every temperature, which is a rough stand-in for a hot or concentrated bath, and its own entropy is counted in the energy. Bringing molecules together costs a gas's entropy here, so a barrier from the separate reactants probably grows too fast with temperature, by roughly 15 kJ/mol in 100 K, and these rates give no reliable activation energy."}, "known_errors": "These calculations missed their check against measurements, in every method. On 31 measured rates of molecules in water, ωB97M-V's barriers are 13 kJ/mol (17%) off on average, which is over a hundredfold in rate. It orders 49 of 53 clearly different pairs of molecules' rates rightly, but its differences are about as far off as the measured ones are large. Against 19 etch rates of Si, Ge and their compounds, each taken as one site's barrier, it's 27 kJ/mol (30%) off, and orders only 16 of 21 clear pairs rightly, so it doesn't predict selectivities. Its 22 activation energies are 30 kJ/mol (51%) too low on average. No molecule tested an oxidation, fluoride's attack on Si, or any bond of Si or Ge but Si–O, and nothing tested HfO₂, ZrO₂, a low-k film or any III–V compound but AlN. For Si–Si and Si–H bonds, ωB97M-V's barriers are 4 kJ/mol (5%) off on average against five etch rates of silicon, in baths with no oxidant. In our own tests, three new searches in place of the one, with an earlier and less thorough way of following them up, moved 102 barriers by 4 kJ/mol (6%) on average, 13 of them by over 10, and by at most 26. Converging and vibrating the structures again in a triple-zeta basis on every atom moved 21 smaller cases' barriers by 1.2 kJ/mol (1.4%) on average, and by at most 4. The forces leave out the grid's response. Adding it, on a finer grid, moved 34 structures' free energies by 0.3 kJ/mol on average (0.4% of a typical barrier), and by at most 3.", "separate_reactants": {"about": "The zero of every level is the cluster alone at 1 mol/L, and the etchant together with its waters at 13.8 mol/L, which is pure water's 55.3 shared among such clusters, each in the continuum.", "cluster": {"centre": "Si2", "centre's_charge": 0.83, "centre's_neighbours": [{"atoms": "Si2–H8", "group": "H, which leaves", "length_ang": 1.51, "bond_order": 0.88, "charge": -0.21}, {"atoms": "Si2–B1", "group": "BH₃", "length_ang": 1.994, "bond_order": 1.03, "charge": -0.74, "angle_from_the_leaving_atom": 116}, {"atoms": "Si2–O3", "group": "OH", "length_ang": 1.709, "bond_order": 0.7, "charge": -0.93, "hydrogen_bonds_accepted": 0, "angle_from_the_leaving_atom": 105}, {"atoms": "Si2–Si4", "group": "SiH₃", "length_ang": 2.369, "bond_order": 0.94, "charge": 0.29, "angle_from_the_leaving_atom": 102}], "highest_filled_eV": -8.387, "lowest_empty_eV": 0.977}, "etchant_with_its_waters": {"molecules": "4 H₂O", "highest_filled_eV": -11.552}}, "mechanism": "direct: no adduct of the new group was found to lie on the path", "lowest_path_found": [{"point": "the reactants' complex", "molecules": "BSi₂H₈O⁻ + 4 H₂O", "free_energy_at_25_C_kJ_per_mol": {"ωB97M-V": 18.9, "PBE0-D3(BJ)": 13.8, "r²SCAN-D4": 13.5, "LC-ωPBE-D3(BJ)": 18.6, "CCSD(T)": 20.8, "ωB97M-V in C-PCM": 18.7}, "energy_without_thermal_terms_by_ωB97M-V_kJ_per_mol": -33.5, "centre": "Si2", "centre's_charge": 0.81, "centre's_neighbours": [{"atoms": "Si2–H5", "group": "H, which leaves", "length_ang": 1.508, "bond_order": 0.89, "charge": -0.2}, {"atoms": "Si2–B1", "group": "BH₃", "length_ang": 2.002, "bond_order": 1.02, "charge": -0.76, "angle_from_the_leaving_atom": 114}, {"atoms": "Si2–O3", "group": "OH", "length_ang": 1.707, "bond_order": 0.7, "charge": -0.9, "hydrogen_bonds_accepted": 1, "angle_from_the_leaving_atom": 104}, {"atoms": "Si2–Si4", "group": "SiH₃", "length_ang": 2.366, "bond_order": 0.95, "charge": 0.3, "angle_from_the_leaving_atom": 102}]}, {"point": "saddle 1", "what": "Between the two ends of its descents, Si2–O8 forms, Si2–H5 breaks, H18 moves from O6 to H5, H22 moves from O8 to O9 and H23 moves from O9 to O6.", "unstable_mode_per_cm": "400i", "that_mode_mostly_changes": ["Si2–H5", "H5–H18"], "free_energy_at_25_C_kJ_per_mol": {"ωB97M-V": 147.9, "PBE0-D3(BJ)": 135.4, "r²SCAN-D4": 126.0, "LC-ωPBE-D3(BJ)": 148.3, "CCSD(T)": 163.7, "ωB97M-V in C-PCM": 152.9}, "energy_without_thermal_terms_by_ωB97M-V_kJ_per_mol": 109.2, "centre": "Si2", "centre's_charge": 1.06, "centre's_neighbours": [{"atoms": "Si2–H5", "group": "H, which leaves", "length_ang": 2.051, "bond_order": 0.28, "charge": -0.42}, {"atoms": "Si2–B1", "group": "BH₃", "length_ang": 2.012, "bond_order": 0.98, "charge": -0.79, "angle_from_the_leaving_atom": 92}, {"atoms": "Si2–O3", "group": "OH", "length_ang": 1.764, "bond_order": 0.6, "charge": -0.96, "hydrogen_bonds_accepted": 0, "angle_from_the_leaving_atom": 164}, {"atoms": "Si2–Si4", "group": "SiH₃", "length_ang": 2.343, "bond_order": 0.93, "charge": 0.29, "angle_from_the_leaving_atom": 70}, {"atoms": "Si2–O8", "group": "OH", "length_ang": 1.758, "bond_order": 0.6, "charge": -0.85, "hydrogen_bonds_accepted": 1, "angle_from_the_leaving_atom": 81}], "other_changing_bonds": [{"atoms": "H5–H18", "length_ang": 1.23, "bond_order": 0.28}, {"atoms": "O6–H18", "length_ang": 1.082, "bond_order": 0.57}, {"atoms": "O6–H23", "length_ang": 1.455, "bond_order": 0.24}, {"atoms": "O8–H22", "length_ang": 1.486, "bond_order": 0.21}, {"atoms": "O9–H22", "length_ang": 1.043, "bond_order": 0.62}, {"atoms": "O9–H23", "length_ang": 1.057, "bond_order": 0.6}], "other_imaginary_modes_counted_as_real_per_cm": ["16i"]}, {"point": "the products' complex", "molecules": "BSi₂H₈O₂⁻ + H₂ + 3 H₂O", "free_energy_at_25_C_kJ_per_mol": {"ωB97M-V": -62.1, "PBE0-D3(BJ)": -54.7, "r²SCAN-D4": -64.3, "LC-ωPBE-D3(BJ)": -59.5, "CCSD(T)": -60.3, "ωB97M-V in C-PCM": -63.4}, "energy_without_thermal_terms_by_ωB97M-V_kJ_per_mol": -81.7, "centre": "Si2", "centre's_charge": 1.16, "centre's_neighbours": [{"atoms": "Si2–H5", "group": "H₂, which leaves", "length_ang": 4.151, "bond_order": 0, "charge": 0.01}, {"atoms": "Si2–B1", "group": "BH₃", "length_ang": 1.985, "bond_order": 1.0, "charge": -0.78}, {"atoms": "Si2–O3", "group": "OH", "length_ang": 1.712, "bond_order": 0.68, "charge": -0.87, "hydrogen_bonds_accepted": 1}, {"atoms": "Si2–Si4", "group": "SiH₃", "length_ang": 2.373, "bond_order": 0.92, "charge": 0.28}, {"atoms": "Si2–O9", "group": "OH", "length_ang": 1.691, "bond_order": 0.72, "charge": -0.9, "hydrogen_bonds_accepted": 1}], "imaginary_modes_counted_as_real_per_cm": ["20i"]}], "barrier": {"at_25_C_kJ_per_mol": {"ωB97M-V": 147.9, "PBE0-D3(BJ)": 135.4, "r²SCAN-D4": 126.0, "LC-ωPBE-D3(BJ)": 148.3, "CCSD(T)": 163.7, "ωB97M-V in C-PCM": 152.9}, "range_over_the_methods_kJ_per_mol": 37.7, "that_range_as_percent_of_ωB97M-V's_barrier": 25, "by_ωB97M-V_it_runs": "from the separate reactants to saddle 1", "its_parts_by_ωB97M-V_kJ_per_mol": {"energy_in_a_vacuum": 105.6, "the_continuum": 3.6, "zero_point_energy": -7.9, "thermal_enthalpy": -4.4, "minus_T_times_entropy": 51.1}, "the_same_rise_by_the_structures'_B3LYP-D4_kJ_per_mol": 154.6}, "rates": [{"celsius": 25, "barrier_by_ωB97M-V_kJ_per_mol": 147.9, "log10_of_the_rate_per_second_in_pure_water": {"ωB97M-V": -13.1, "PBE0-D3(BJ)": -10.9, "r²SCAN-D4": -9.3, "LC-ωPBE-D3(BJ)": -13.2, "CCSD(T)": -15.9, "ωB97M-V in C-PCM": -14.0}}, {"celsius": 80, "barrier_by_ωB97M-V_kJ_per_mol": 157.7, "log10_of_the_rate_per_second_in_pure_water": {"ωB97M-V": -10.5, "PBE0-D3(BJ)": -8.6, "r²SCAN-D4": -7.2, "LC-ωPBE-D3(BJ)": -10.5, "CCSD(T)": -12.8, "ωB97M-V in C-PCM": -11.2}}, {"celsius": 160, "barrier_by_ωB97M-V_kJ_per_mol": 172.1, "log10_of_the_rate_per_second_in_pure_water": {"ωB97M-V": -7.8, "PBE0-D3(BJ)": -6.3, "r²SCAN-D4": -5.1, "LC-ωPBE-D3(BJ)": -7.8, "CCSD(T)": -9.7, "ωB97M-V in C-PCM": -8.4}}], "another_path": {"mechanism": "dissociative: the bond breaks before the new group binds", "points": ["the reactants' complex", {"point": "saddle 2", "what": "Between the two ends of its descents, Si2–H5 breaks, H17 moves from O8 to O6, H18 moves from O6 to H5 and H22 moves from O3 to O8.", "unstable_mode_per_cm": "559i", "that_mode_mostly_changes": ["O6–H18"], "free_energy_at_25_C_kJ_per_mol": {"ωB97M-V": 154.8, "PBE0-D3(BJ)": 137.0, "r²SCAN-D4": 123.8, "LC-ωPBE-D3(BJ)": 155.7, "CCSD(T)": 163.7, "ωB97M-V in C-PCM": 154.5}, "energy_without_thermal_terms_by_ωB97M-V_kJ_per_mol": 115.6, "centre": "Si2", "centre's_charge": 1.0, "centre's_neighbours": [{"atoms": "Si2–H5", "group": "H₂, which leaves", "length_ang": 1.804, "bond_order": 0.3, "charge": -0.17}, {"atoms": "Si2–B1", "group": "BH₃", "length_ang": 1.988, "bond_order": 1.0, "charge": -0.74, "angle_from_the_leaving_atom": 99}, {"atoms": "Si2–O3", "group": "O", "length_ang": 1.603, "bond_order": 1.03, "charge": -1.03, "hydrogen_bonds_accepted": 2, "angle_from_the_leaving_atom": 106}, {"atoms": "Si2–Si4", "group": "SiH₃", "length_ang": 2.378, "bond_order": 0.92, "charge": 0.3, "angle_from_the_leaving_atom": 91}], "other_changing_bonds": [{"atoms": "H5–H18", "length_ang": 0.91, "bond_order": 0.53}, {"atoms": "O6–H18", "length_ang": 1.413, "bond_order": 0.28}]}, {"point": "intermediate 1", "what": "an intermediate with the bond broken and nothing in its place", "molecules": "BSi₂H₆O⁻ + H₂ + 4 H₂O", "free_energy_at_25_C_kJ_per_mol": {"ωB97M-V": 93.2, "PBE0-D3(BJ)": 95.9, "r²SCAN-D4": 86.4, "LC-ωPBE-D3(BJ)": 104.2, "CCSD(T)": 94.8, "ωB97M-V in C-PCM": 92.3}, "energy_without_thermal_terms_by_ωB97M-V_kJ_per_mol": 74.6, "centre": "Si2", "centre's_charge": 1.1, "centre's_neighbours": [{"atoms": "Si2–H5", "group": "H₂, which leaves", "length_ang": 2.994, "bond_order": 0, "charge": 0.01}, {"atoms": "Si2–B1", "group": "BH₃", "length_ang": 1.965, "bond_order": 1.03, "charge": -0.77, "angle_from_the_leaving_atom": 90}, {"atoms": "Si2–O3", "group": "O", "length_ang": 1.574, "bond_order": 1.23, "charge": -0.99, "hydrogen_bonds_accepted": 2, "angle_from_the_leaving_atom": 92}, {"atoms": "Si2–Si4", "group": "SiH₃", "length_ang": 2.383, "bond_order": 0.92, "charge": 0.3, "angle_from_the_leaving_atom": 89}]}, {"point": "held point 1", "what": "No lower saddle was found for this part, in which Si2–O6 forms. In its place this is the structure relaxed with Si2–O6 held apart, from which DFT falls to the bonded side when it's let go.", "force_left_on_that_bond_eV_per_ang": 0.07, "free_energy_at_25_C_kJ_per_mol": {"ωB97M-V": 88.8, "PBE0-D3(BJ)": 94.2, "r²SCAN-D4": 81.6, "LC-ωPBE-D3(BJ)": 100.6, "CCSD(T)": 92.1, "ωB97M-V in C-PCM": 86.4}, "energy_without_thermal_terms_by_ωB97M-V_kJ_per_mol": 72.4, "note": "By ωB97M-V, with the thermal terms, it lies under a neighbouring minimum, and so is no barrier from that side.", "centre": "Si2", "centre's_charge": 1.1, "centre's_neighbours": [{"atoms": "Si2–H5", "group": "H₂, which leaves", "length_ang": 4.266, "bond_order": 0, "charge": -0.0}, {"atoms": "Si2–B1", "group": "BH₃", "length_ang": 1.967, "bond_order": 1.02, "charge": -0.77, "angle_from_the_leaving_atom": 60}, {"atoms": "Si2–O3", "group": "O", "length_ang": 1.577, "bond_order": 1.21, "charge": -1.0, "hydrogen_bonds_accepted": 2, "angle_from_the_leaving_atom": 126}, {"atoms": "Si2–Si4", "group": "SiH₃", "length_ang": 2.38, "bond_order": 0.92, "charge": 0.31, "angle_from_the_leaving_atom": 86}, {"atoms": "Si2–O6", "group": "OH₂", "length_ang": 3.368, "bond_order": 0.03, "charge": -0.85, "hydrogen_bonds_accepted": 0, "angle_from_the_leaving_atom": 48}], "other_imaginary_modes_counted_as_real_per_cm": ["9i"]}, "the products' complex"], "barrier_at_25_C_kJ_per_mol": {"ωB97M-V": 154.8, "PBE0-D3(BJ)": 137.0, "r²SCAN-D4": 123.8, "LC-ωPBE-D3(BJ)": 155.7, "CCSD(T)": 163.7, "ωB97M-V in C-PCM": 154.5}}, "net_reaction": {"about": "That bond's reaction with the neutral reagent, between separate molecules in the continuum with no explicit water, each at 1 mol/L but for water, which is pure. Against eight measured equilibria, ωB97M-V's net reactions are 28 kJ/mol (109%) too favourable for the four in which HF replaces a borate's OH, and 6 (47%) off on average for the rest.", "smiles": "O + [BH3-][SiH](O)[SiH3] >> [BH3-][Si](O)(O)[SiH3] + [H][H]", "free_energy_at_25_C_kJ_per_mol": {"ωB97M-V": -75.2, "PBE0-D3(BJ)": -66.7, "r²SCAN-D4": -78.7, "LC-ωPBE-D3(BJ)": -70.8, "CCSD(T)": -72.8, "ωB97M-V in C-PCM": -81.4}, "energy_without_thermal_terms_by_ωB97M-V_kJ_per_mol": -64.9}, "other_saddles_or_held_points": {"about": "These are the structures' own B3LYP-D4 energies, with no thermal terms, above the reactants' complex. None is on the paths above.", "list": [{"between": ["an adduct", "a side reaction's product"], "is_a_saddle": true, "energy_kJ_per_mol": 142.7, "changing_bonds_ang": ["O–H 1.29", "O–H 1.15"]}, {"between": ["the reactants' complex", "a side reaction's product"], "is_a_saddle": true, "energy_kJ_per_mol": 147.6, "changing_bonds_ang": ["Si–O 2.01", "O–H 1.51", "O–H 1.04", "O–H 1.12", "O–H 1.34", "O–H 1.11", "O–H 1.33"]}, {"between": ["the reactants' complex", "an adduct"], "is_a_saddle": true, "energy_kJ_per_mol": 157.1, "changing_bonds_ang": ["O–H 1.22", "O–H 1.04", "O–H 1.20", "O–H 1.50"]}, {"between": ["the products' complex", "an adduct"], "is_a_saddle": true, "energy_kJ_per_mol": 162.2, "changing_bonds_ang": ["Si–H 1.86", "O–H 1.44", "H–H 1.20", "O–H 1.06", "O–H 1.14", "O–H 1.29", "O–H 1.09"]}, {"between": ["the products' complex", "an adduct"], "is_a_saddle": true, "energy_kJ_per_mol": 164.7, "changing_bonds_ang": ["Si–H 2.32", "O–H 1.44", "O–H 1.06"]}]}, "starts_in_the_search": 8446, "series": ["Si(SiH₃)(OH)R–H, in which what changes is the group R on the centre", "Si(BH₃⁻)(SiH₃)(OH)–H with each etchant"], "structures_ang": {"the separate cluster": ["B -1.675 -0.906 -0.537", "Si 0.063 -0.563 0.377", "O 1.298 -1.595 -0.196", "Si 0.897 1.643 0.146", "H -2.026 -2.075 -0.329", "H -1.552 -0.700 -1.750", "H -2.504 -0.122 -0.055", "H 0.059 -0.744 1.876", "H 2.170 -1.495 0.216", "H 0.012 2.647 0.812", "H 2.261 1.845 0.724", "H 0.996 2.065 -1.284"], "the reactants' complex": ["B -1.242 1.419 1.598", "Si -1.115 1.271 -0.395", "O -1.227 -0.299 -1.056", "Si 0.889 2.156 -1.290", "H -2.170 2.051 -1.136", "O 0.467 -1.497 2.034", "O 0.896 -1.525 -2.168", "O -1.729 -2.349 0.671", "O 2.427 -1.418 0.092", "H -0.183 1.068 2.135", "H -1.427 2.616 1.851", "H -2.187 0.742 2.016", "H -2.498 -2.208 1.243", "H 1.068 1.949 -2.760", "H 0.960 3.632 -1.066", "H 2.106 1.580 -0.643", "H -0.944 -2.119 1.234", "H 0.180 -0.565 2.112", "H 1.212 -1.008 -2.925", "H 0.091 -1.044 -1.837", "H 1.185 -1.475 1.353", "H -1.498 -1.011 -0.424", "H 2.813 -0.529 0.126", "H 1.928 -1.438 -0.764"], "saddle 1": ["B -1.026 -1.419 -0.560", "Si -1.097 0.329 0.433", "O -2.513 1.135 -0.244", "Si -1.655 0.582 2.694", "H 0.502 -0.189 1.608", "O 2.620 -0.681 0.832", "O 1.088 -0.900 -2.905", "O 0.030 1.582 -0.069", "O 2.138 0.739 -1.166", "H -1.869 -2.184 -0.073", "H -1.364 -1.174 -1.734", "H 0.082 -1.957 -0.549", "H -2.646 0.915 -1.178", "H -3.048 1.046 3.038", "H -1.508 -0.722 3.409", "H -0.761 1.553 3.396", "H 3.246 -0.269 1.449", "H 1.642 -0.473 1.246", "H 0.722 -0.449 -3.682", "H 0.307 -1.160 -2.366", "H -0.432 2.289 -0.548", "H 1.275 1.164 -0.765", "H 2.463 0.125 -0.369", "H 1.805 0.120 -1.897"], "the products' complex": ["B 0.649 -2.054 1.581", "Si 0.029 -0.835 0.143", "O -1.226 0.231 0.612", "Si -0.943 -1.765 -1.811", "H -0.692 1.576 3.445", "O 0.550 1.947 -2.338", "O 2.930 1.052 1.602", "O -1.917 2.167 -1.171", "O 1.293 0.145 -0.409", "H 1.551 -2.776 1.140", "H 1.080 -1.361 2.514", "H -0.302 -2.743 1.968", "H -1.165 0.561 1.522", "H -1.433 -0.750 -2.792", "H 0.030 -2.624 -2.549", "H -2.112 -2.639 -1.493", "H -0.382 2.069 -2.025", "H 0.470 1.508 -3.199", "H 2.713 0.437 2.319", "H -0.171 1.020 3.410", "H -2.647 1.819 -1.705", "H -1.740 1.467 -0.492", "H 2.355 0.754 0.856", "H 1.081 0.793 -1.128"], "saddle 2": ["B 2.296 1.920 0.029", "Si 0.570 1.104 -0.526", "O 0.450 -0.364 -1.156", "Si -1.168 2.481 -1.388", "H -0.234 1.023 1.086", "O -1.718 -0.738 1.377", "O 1.656 -2.329 0.077", "O -1.897 -1.479 -1.212", "O 0.053 -2.569 2.240", "H 2.057 2.922 0.706", "H 2.962 1.093 0.656", "H 2.862 2.235 -1.025", "H -2.499 -0.926 -1.732", "H -2.473 1.764 -1.477", "H -1.390 3.700 -0.557", "H -0.845 2.954 -2.766", "H -1.929 -1.044 0.451", "H -0.819 0.329 1.157", "H 2.548 -2.028 0.307", "H 1.232 -1.552 -0.416", "H -1.119 -1.448 1.745", "H -0.987 -1.038 -1.293", "H 0.682 -2.535 1.468", "H -0.289 -3.476 2.251"], "intermediate 1": ["B -0.873 2.688 -0.452", "Si 0.424 1.429 0.317", "O 1.347 0.372 -0.398", "Si 0.825 1.399 2.665", "H -1.758 -0.579 0.728", "O -2.159 0.221 -2.502", "O 0.276 -1.089 -2.426", "O 0.230 -3.409 -0.823", "O 2.001 -1.974 0.697", "H -0.934 2.630 -1.675", "H -1.931 2.392 0.106", "H -0.498 3.791 -0.047", "H -0.613 -3.482 -0.350", "H -0.323 1.944 3.439", "H 1.099 0.013 3.135", "H 2.021 2.231 2.978", "H -1.918 1.073 -2.100", "H -1.233 -0.963 1.124", "H 0.184 -1.950 -1.961", "H 0.712 -0.511 -1.748", "H -1.311 -0.288 -2.495", "H 0.841 -2.955 -0.189", "H 1.797 -1.065 0.334", "H 1.794 -1.918 1.642"], "held point 1": ["B -2.040 1.051 0.689", "Si -1.249 -0.476 -0.265", "O -0.621 -0.498 -1.711", "Si -1.089 -2.622 0.752", "H 0.633 1.030 3.255", "O 1.975 -0.409 0.704", "O 1.836 -1.565 -1.890", "O 1.167 2.242 0.156", "O 0.451 1.831 -2.478", "H -1.237 1.235 1.610", "H -3.106 0.658 1.163", "H -2.154 2.033 -0.036", "H 1.207 1.033 3.755", "H -2.372 -3.361 0.584", "H -0.007 -3.437 0.137", "H -0.829 -2.506 2.213", "H 1.755 0.530 0.516", "H 2.033 -0.834 -0.178", "H 1.779 -2.531 -1.833", "H 0.891 -1.253 -1.907", "H 0.308 2.254 0.612", "H 0.930 2.191 -0.803", "H -0.248 2.431 -2.777", "H -0.013 0.972 -2.269"]}, "run_times": ["search by a learned potential (OrbMol-v2) plus a model of solvation (24 atoms): 937 s on 32 vCPUs (AMD EPYC).", "convergence of saddles, with the descents to their ends, by B3LYP-D4 in C-PCM water, in PySCF, 7 runs (24 atoms): 456 to 2,405 s each on 8 vCPUs (AMD EPYC).", "relaxation of the lowest candidates by B3LYP-D4 in C-PCM water, in PySCF, 3 runs (24 atoms): 299 to 591 s each on 8 vCPUs (AMD EPYC).", "vibrations by B3LYP-D4 in C-PCM water, in PySCF, 6 runs (24 atoms): 329 to 528 s each on 16 vCPUs (AMD EPYC, Intel Xeon).", "def2-TZVPD single points in PySCF, in four functionals in SMD water, and in ωB97M-V also in C-PCM and a vacuum, 13 runs (2 to 24 atoms): 5 to 654 s each on 4 vCPUs (AMD EPYC, Intel Xeon).", "search by a learned potential (OrbMol-v2) plus a model of solvation, 3 runs (12 to 13 atoms): 16 to 287 s each on 16 vCPUs (AMD EPYC).", "relaxation of the lowest candidates by B3LYP-D4 in C-PCM water, in PySCF, 5 runs (2 to 13 atoms): 12 to 133 s each on 4 vCPUs (AMD EPYC, Intel Xeon).", "vibrations by B3LYP-D4 in C-PCM water, in PySCF, 5 runs (2 to 13 atoms): 4 to 235 s each on 4 vCPUs (AMD EPYC, Intel Xeon).", "search by a learned potential (OrbMol-v2) plus a model of solvation, 2 runs (2 to 3 atoms): 10 to 13 s each on 4 vCPUs (AMD EPYC)."]}